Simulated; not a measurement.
{"formula": "HgZn3Te4", "space_group": "Pmn2_1", "property": "point defect", "of": {"defect": "Te on Zn's site", "site": ["Zn", "2a", 0, 0.8273, 0.4953]}, "method": {"name": "HSE06 supercell at one k-point, with the atoms held where r²SCAN+rVV10 left them after a search in PBEsol, and corrected for its size", "program": "VASP 6.6.1, with our DFT code for the band gap and the permittivities, and pydefect 0.10.1 for the correction", "known_error": "This sort of defect wasn't checked systematically, but donors' levels deeper than 0.1 eV were 0.3 eV from measured ones on average, and anion vacancies' 0.5 eV."}, "notes": ["Charges from +4 to −2 were calculated, in a supercell of 48 atoms whose images lie 10.4 Å apart. There, at one mean-value k-point, away from Γ, VASP relaxed 32 defect structures with PBEsol, and then, with r²SCAN+rVV10, the best at each charge that the defect held. A relaxation stops, often at its first step in the second functional, once it is predicted to gain under 4 meV more in the first or 8 meV in the second, and that gain is counted. One that runs out of steps may have up to 50 meV left. The size correction (after Kumagai and Oba) uses a static permittivity of 11.6 to 12.3 by axis. Of two sites it is on the one that is lowest at a charge of +4, by 0.03 eV in PBEsol. Its other charges were started only there, and on another site its levels may differ.", "Only the nearest neighbours are listed, so longer bonds may be left out.", "The remaining notes are on the crystal's structure and ground state.", "Without spin–orbit coupling, a narrow gap in r²SCAN+rVV10 of a compound of Sb, Te, Hg or Tl can be too wide as well as too narrow.", "With spin–orbit coupling a gap in r²SCAN+rVV10 is usually too narrow, so it needn't be nearer the real one than the gap without."], "caution": "Some of these results are doubtful; see the notes after them.", "values": {"host_band_gap_eV": 1.64, "stable_charges": [2, 1, 0, -2], "transition_levels": [{"charges": "+2/+1", "above_valence_band_eV": 0.16, "below_conduction_band_eV": 1.48}, {"charges": "+1/0", "above_valence_band_eV": 0.36, "below_conduction_band_eV": 1.29}, {"charges": "0/-2", "above_valence_band_eV": 1.24, "below_conduction_band_eV": 0.41}]}, "structure": {"cell": {"a": 8.719, "b": 7.549, "c": 7.193}, "sites": [["Hg", "2a", 0, 0.1658, 0], ["Zn", "2a", 0, 0.8273, 0.4953], ["Zn", "4b", 0.2496, 0.335, 0.4935], ["Te", "2a", 0, 0.1617, 0.3906], ["Te", "2a", 0, 0.8155, 0.8617], ["Te", "4b", 0.2388, 0.6594, 0.3604]], "relaxed_in": "r²SCAN+rVV10", "starting_structure": "a calculated one from the Alexandria database"}, "ground_state": {"method": "r²SCAN+rVV10", "program": "our DFT code", "energy_above_hull_meV_per_atom": 9, "magnetic_order": "none"}, "notes_on_the_results": {"notes": ["VASP then ran HSE06 on five of the defect's structures and on the perfect cell, with the atoms held. Those are the states that were stable in r²SCAN or might become so, and the hybrid hasn't tested any other charge. The valence-band top is the perfect cell's highest level, moved by r²SCAN's step from its k-point to the true top, and the gap of 1.6 eV is HSE06's by our DFT code. These values leave out spin–orbit coupling, which narrows the ground state's gap by 0.25 eV.", "As the Fermi level rises through the gap, the defect's charge goes from +2 to +1, then 0, then −2. (+2/+1) lies 0.16 eV above the valence-band top and 1.48 eV below the conduction-band bottom. (+1/0) lies 0.36 eV above the valence-band top and 1.29 eV below the conduction-band bottom. (0/−2) lies 1.24 eV above the valence-band top and 0.41 eV below the conduction-band bottom. It takes more than one electron at once (negative U), and there the charge −1 lies 0.14 eV higher.", "Counting from the valence-band top, the study from r²SCAN+rVV10's energies, in the same gap, has (+2/+1) at 0.16 eV; (+1/0) at 0.35 eV; (0/−2) at 1.15 eV.", "At a charge of +2, it has 4 Te at 2.90 to 3.03 Å, where Zn had 4 Te at 2.63 Å. At a charge of +1, with one unpaired electron and 82% of the atoms' spin on two Te, it has 4 Te at 2.85 to 3.29 Å, where Zn had 4 Te at 2.63 Å, and lies 0.6 Å off the site. At a charge of 0, it has 3 Te at 2.84 to 2.95 Å, where Zn had 4 Te at 2.63 Å (of which 1 Te is now 3.59 Å away), and lies 1.1 Å off the site. At a charge of −2, it has 1 Zn at 2.60 Å and 2 Te at 2.70 to 3.14 Å, where Zn had 4 Te at 2.63 Å (of which 2 Te are now 3.60 to 3.68 Å away), and lies 1.8 Å off the site, and one Te atom has moved 1.4 Å away from the defect's site.", "That near the valence-band top, and at so high a charge, (+2/+1) may not lie in the gap at all, given the error of the correction for the cell's size.", "The charge +1 is stable by only 0.10 eV, which is within this method's error, so it may not be stable at all."]}, "run_times": {"this_property": ["Our DFT code, r²SCAN single point, 2 runs (16 atoms): 12 s (24 k-points) and 52 s (96 k-points) on 4 vCPUs.", "Our DFT code, r²SCAN single point with band energies (16 atoms, 24 k-points, bands at 54 k-points): 18 s on 16 vCPUs (AMD EPYC).", "Our DFT code, r²SCAN single point with band energies, 2 runs (16 atoms): 21 s (54 k-points, bands at 4 k-points) and 34 s (24 k-points, bands at 9 k-points) on 4 vCPUs.", "Our DFT code, HSE06 single point with band energies (16 atoms, 36 k-points, bands at 2 k-points): 2.8 min on 32 vCPUs (AMD EPYC).", "Our DFT code, r²SCAN DFPT Γ-point phonons, permittivity and Born charges with their ground state (16 atoms, 48 k-points, 180-point k-mesh for the density and further k-points of its own for the field's response): 13 min on 16 vCPUs (Intel Xeon).", "pydefect, finite-size charge corrections, 34 runs: 2 to 3 s each on 4 vCPUs (AMD EPYC), summing to 96 s.", "Its runs, timed or not, include those on the perfect crystal, and the semilocal search for the defect's structures."]}}